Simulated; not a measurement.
{"formula": "Na6CoSe4", "space_group": "P6_3mc", "property": "band gap", "method": {"name": "HSE06, without phonons or spin–orbit coupling", "program": "dft", "known_error": "In our tests on 44 magnetic insulators of 3d metals, HSE06 missed the measured gap, mostly an edge of absorption, by 0.7 eV on average, and was usually too wide."}, "notes": ["HSE06 can open a false gap in a magnetic chalcogenide, pnictide or intermetallic compound of V, Cr, Fe, Co or Ni that is really a metal, or make a real gap far too wide: in one of our tests three times the measured one.", "Excitations within a partly filled d shell can absorb light far below this gap.", "The remaining notes are on the crystal's structure and ground state.", "r²SCAN can choose the wrong magnetic order, or give one to a crystal that really has none."], "values": {"band_gap_eV": 2.83, "gap_type": "indirect, but nearly direct", "valence_top_at": "M", "conduction_bottom_at": "Γ", "least_direct_gap_eV": 2.85, "least_direct_gap_at": "Γ"}, "structure": {"cell": {"a": 9.256, "c": 7.134}, "sites": [["Na", "6c", 0.1482, 0.8518, 0], ["Na", "6c", 0.471, 0.529, 0.3265], ["Co", "2b", "1/3", "2/3", 0.71], ["Se", "2b", "1/3", "2/3", 0.0527], ["Se", "6c", 0.1884, 0.8116, 0.6021]], "relaxed_in": "r²SCAN", "starting_structure": "a calculated one from the Materials Project"}, "ground_state": {"method": "r²SCAN", "program": "dft", "energy_above_hull_meV_per_atom": 0, "band_gap_eV": 1.75, "magnetic_order": "antiferromagnetic"}, "run_times": {"this_property": ["HSE06 single point with band energies (22 atoms, 3×3×3 k-mesh, bands at 6 k-points, spin-polarised): 2.0 min on 32 vCPUs (AMD EPYC)."]}}